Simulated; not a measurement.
{"formula": "K4CeAc3S8", "space_group": "R-3m", "property": "magnetic ground state among collinear orders", "method": {"name": "r²SCAN+rVV10", "program": "dft", "known_error": "On compounds of Ce, Yb and the actinides in our tests, it told rightly whether a magnet has a net moment or is an antiferromagnet in 29 of 41, and gave moments to 30 of 43 that have no magnetic order."}, "notes": ["The moments are spins alone, and a site's is that within a sphere whose radius is about 0.4 of its atom's shortest bond.", "The values with spin–orbit coupling rest on a further run, with no atom moved and the spins started along c. All the others leave it out. A small change in Ce's spin doesn't show that the coupling matters little.", "r²SCAN leaves the 4f electron of trivalent Ce at the Fermi level, which can make an insulator a metal. A partly filled 4f shell has several states in r²SCAN, and a calculation can end in one that is up to 0.1 eV per atom above the lowest.", "The moment on Ce is the spin alone, without the orbital moment, which opposes the spin and is usually larger."], "caution": "Some of these results are doubtful; see the notes after them.", "values": {"magnetic_order": "ferromagnetic", "kind_of_order_is_decided_in_this_method": false, "net_moment_μB_per_formula_unit": 1.0, "magnetisation_T": 0.024, "site_moments_μB": {"Ce": 1.0}, "with_spin_orbit": {"sizes_of_spin_moments_μB": {"Ce": 0.99}, "net_spin_moment_μB_per_formula_unit": 0.99}, "without_it_on_the_same_k_points": {"sizes_of_spin_moments_μB": {"Ce": 1.0}, "net_spin_moment_μB_per_formula_unit": 1.0}, "list_of_orders": [{"order": "spins opposed in 2/3 of the Ce–Ce pairs at 8.73 Å and 2/3 at 8.85 Å", "energy_meV_per_magnetic_atom": -0.1}, {"order": "spins opposed in 2/3 of the Ce–Ce pairs at 8.73 Å and 1/3 at 8.85 Å", "energy_meV_per_magnetic_atom": 0.0}, {"order": "parallel spins", "energy_meV_per_magnetic_atom": 0}, {"order": "spins opposed in none of the Ce–Ce pairs at 8.73 Å and all at 8.85 Å", "energy_meV_per_magnetic_atom": 0.0}]}, "structure": {"cell": {"a": 8.728, "c": 21.837}, "sites": [["K", "3a", 0, 0, 0], ["K", "9e", 0.5, 0, 0], ["Ce", "3b", 0, 0, 0.5], ["Ac", "9d", 0.5, 0, 0.5], ["S", "6c", 0, 0, 0.24], ["S", "18h", 0.1622, 0.8378, 0.5716]], "relaxed_in": "r²SCAN+rVV10", "starting_structure": "a calculated one from the Alexandria database"}, "ground_state": {"method": "r²SCAN+rVV10", "program": "dft", "energy_above_hull_meV_per_atom": 5}, "notes_on_the_results": {"notes": ["By their coarse meshes of k-points, the list's energies can be several meV off.", "The magnetic order is undecided, since the lowest states are too close to rank with confidence. One of them has opposed spins and no net moment, and the values are for another. The spins lie 8.7 Å or more apart and hardly couple, so they would be paramagnetic at all but the lowest temperatures.", "This is the lowest state found from five collinear starts. The list's distances and energies, per Ce, are from rougher runs with fewer k-points, on the structure relaxed from parallel spins. With the full k-points, and relaxed only where that promised a gain, the best other state lies within 0.1 meV per Ce of it. The list leaves out the state without moments, which lies at +698.", "Beside the open 4f shell of trivalent Ce, the gap in r²SCAN+rVV10 usually opens at the 4f levels, and one of this size was typically a third of HSE06's in our tests."]}}